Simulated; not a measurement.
{"formula": "Ba2Zn3Sb2O2", "space_group": "I4/mmm", "property": "orbital make-up of the electronic states", "method": {"name": "r²SCAN, with Löwdin's projections of the states", "program": "our DFT code", "known_error": "In our tests on 61 crystals, our DFT code and VASP agreed within 0.05 eV on a centre and 1 point on a share nine times in ten, but another choice of orbitals often changes a share by 10 to 60% of itself, and typically moves a centre by 0.1 eV, or by 0.3 for an early metal's d and 0.7 for a metal's p."}, "notes": ["Our DFT code projects the states on free atoms' orbitals, made orthogonal by Löwdin's method, and our own script averages over energy, so counts and shares are approximate.", "A shell's centre is the mean energy of the middle 80% of its filled states, over all its element's atoms, and its marks are the means around their 10% and 90% points. Its count includes its share of the bonds, so a formally empty shell has one too.", "What a shell has below the lowest energy that is counted, as in the 2s bands of N, O and F, is left out, so its count can be short.", "In our tests against measurement (in arXiv:1505.05245 and arXiv:2007.11150), r²SCAN put the d states of Zn and Cd 1.6 to 3.2 eV too high.", "Densities of states are of both spins, and are converged to about 5%, except beside narrow peaks and in dips. Those at the Fermi level are averaged over about 0.1 eV, so beside a steep edge they take in its tail.", "The rest of the states lies in shells that aren't named, such as most elements' outer s, or in no orbital, as between the atoms. Most metals' empty p shells aren't projected on, so their neighbours' counts and shares take in part of that weight.", "The empty d shell of Ba is projected on for the shares, and not for the counts.", "The d shell of Ba is wide enough to take in part of the neighbours' states, so its weight at the Fermi level can be too high.", "These states are calculated without spin–orbit coupling, which would split Ba 5p and Sb 5p."], "caution": "The crystal's structure or ground state is in some doubt; see the notes after the results.", "structure": {"cell": {"a": 4.298, "c": 20.866}, "sites": [["Ba", "4e", 0, 0, 0.4174], ["Zn", "2a", 0, 0, 0], ["Zn", "4d", 0, 0.5, 0.25], ["Sb", "4e", 0, 0, 0.171], ["O", "4c", 0, 0.5, 0]], "relaxed_in": "r²SCAN", "starting_structure": "a calculated one from the Alexandria database"}, "values": {"filled_shells": {"Ba 5p": {"electrons_per_atom": 5.9, "centre_eV": -13.18, "lower_mark_eV": -13.7, "upper_mark_eV": -12.3}, "Zn 3d": {"electrons_per_atom": 10.0, "centre_eV": -7.6, "lower_mark_eV": -7.9, "upper_mark_eV": -7.1}, "Sb 5s": {"electrons_per_atom": 1.8, "centre_eV": -9.47, "lower_mark_eV": -10.9, "upper_mark_eV": -5.3}, "Sb 5p": {"electrons_per_atom": 4.6, "centre_eV": -2.64, "lower_mark_eV": -5.3, "upper_mark_eV": -0.9}, "O 2p": {"electrons_per_atom": 5.3, "centre_eV": -3.41, "lower_mark_eV": -5.7, "upper_mark_eV": -2.4}}, "states_at_the_fermi_level_per_eV_per_atom": 0.026, "mean_states_per_eV_per_atom_in_ranges_from_the_fermi_level": {"−1.5 to 0 eV": 0.19, "−0.3 to 0 eV": 0.09, "0 to 0.3 eV": 0.014, "0 to 1.5 eV": 0.089}, "shares_at_the_fermi_level_percent": {"Sb 5p": 74, "Ba 5d": 7, "Zn 3d": 2, "O 2p": 2, "the rest": 14}, "states_at_the_fermi_level_per_eV_per_atom_of_its_element": {"Ba 5d": 0.009, "Zn 3d": 0.002, "Sb 5s": 0.0, "Sb 5p": 0.087, "O 2p": 0.002}}, "ground_state": {"method": "r²SCAN", "program": "our DFT code", "energy_above_hull_meV_per_atom": 65, "magnetic_order": "none"}, "notes_on_the_results": {"notes": ["Energies are from the Fermi level, and states are counted down to −12 eV, or −17 for Ba 5p, Zn 3d and Sb 5s. A shell may have gaps between its marks, so its centre is a mean and needn't be a level. Weight in a distant band can pull a mark far out, and the centre too.", "Within 1.5 eV of the Fermi level the density of states, per eV and atom and averaged over about 0.1 eV, is highest (0.53) at the lower end of that range. Within 1.5 eV of the Fermi level it is lowest (0.012) at +0.10 eV.", "The remaining notes are on the crystal's structure and ground state.", "The ground state's bands, in r²SCAN, touch or overlap only slightly, and that functional can close a real gap."]}, "run_times": {"this_property": ["Our DFT code, r²SCAN single point with density of states, 2 runs (9 atoms, 9×9×9 k-mesh, 16×16×16 k-mesh for the density of states): 27 to 34 s each on 16 vCPUs (AMD EPYC).", "Of these, the runs added for the analysis of the shells (methods run: r²SCAN) used 7.2 vCPU-minutes.", "Of these, the runs added for the analysis of the Fermi level (methods run: r²SCAN) used 9.1 vCPU-minutes.", "A calculation may also rest on runs that weren't added for it."]}}